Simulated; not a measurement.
{"formula": "LaMgPt2Ga2", "space_group": "P-3m1", "property": "orbital make-up of the electronic states", "method": {"name": "r²SCAN, with Löwdin's projections of the states", "program": "our DFT code", "known_error": "In our tests on 61 crystals, our DFT code and VASP agreed within 0.05 eV on a centre and 1 point on a share nine times in ten, but another choice of orbitals often changes a share by 10 to 60% of itself, and typically moves a centre by 0.1 eV, or by 0.3 for an early metal's d and 0.7 for a metal's p."}, "notes": ["Our DFT code projects the states on free atoms' orbitals, made orthogonal by Löwdin's method, and our own script averages over energy, so counts and shares are approximate.", "A shell's centre is the mean energy of the middle 80% of its filled states, over all its element's atoms, and its marks are the means around their 10% and 90% points. Its count includes its share of the bonds, so a formally empty shell has one too.", "Energies are from the Fermi level, and states are counted down to −12 eV, or −17 for La 5d, Ga 4s and Ga 4p. A shell may have gaps between its marks, so its centre is a mean and needn't be a level. Weight in a distant band can pull a mark far out, and the centre too.", "Densities of states are of both spins, and are converged to about 5%, except beside narrow peaks and in dips. Those at the Fermi level are averaged over about 0.1 eV, so beside a steep edge they take in its tail.", "The rest of the states lies in shells that aren't named, such as most elements' outer s, or in no orbital, as between the atoms. Most metals' empty p shells aren't projected on, so their neighbours' counts and shares take in part of that weight.", "The d shell of La is wide enough to take in part of the neighbours' states, so its weight in the filled states and at the Fermi level can be too high.", "The f shell of La is empty in the free atom, so its count is mixed in from other states, and its weight in the filled states and at the Fermi level depends much on the projection.", "These states are calculated without spin–orbit coupling, which would split Pt 5d."], "values": {"filled_shells": {"La 5d": {"electrons_per_atom": 2.0, "centre_eV": -2.62, "lower_mark_eV": -6.4, "upper_mark_eV": -0.3}, "La 4f": {"electrons_per_atom": 0.2, "centre_eV": -1.88, "lower_mark_eV": -4.4, "upper_mark_eV": -0.2}, "Pt 5d": {"electrons_per_atom": 9.0, "centre_eV": -3.58, "lower_mark_eV": -5.1, "upper_mark_eV": -2.3}, "Ga 4s": {"electrons_per_atom": 1.3, "centre_eV": -6.83, "lower_mark_eV": -9.0, "upper_mark_eV": -1.8}, "Ga 4p": {"electrons_per_atom": 2.4, "centre_eV": -3.16, "lower_mark_eV": -6.3, "upper_mark_eV": -0.4}}, "states_at_the_fermi_level_per_eV_per_atom": 0.58, "mean_states_per_eV_per_atom_in_ranges_from_the_fermi_level": {"−1.5 to 0 eV": 0.4, "−0.3 to 0 eV": 0.47, "0 to 0.3 eV": 0.57, "0 to 1.5 eV": 0.48}, "shares_at_the_fermi_level_percent": {"Ga 4p": 42, "La 5d": 26, "Pt 5d": 16, "La 4f": 3, "Ga 4s": 3, "the rest": 10}, "states_at_the_fermi_level_per_eV_per_atom_of_its_element": {"La 5d": 0.89, "La 4f": 0.1, "Pt 5d": 0.28, "Ga 4s": 0.046, "Ga 4p": 0.73}}, "structure": {"cell": {"a": 4.388, "c": 7.06}, "sites": [["La", "1a", 0, 0, 0], ["Mg", "1b", 0, 0, 0.5], ["Pt", "2d", "1/3", "2/3", 0.2996], ["Ga", "2d", "1/3", "2/3", 0.6902]], "relaxed_in": "r²SCAN", "starting_structure": "a calculated one from the Alexandria database"}, "ground_state": {"method": "r²SCAN", "program": "our DFT code", "energy_above_hull_meV_per_atom": 0, "magnetic_order": "none"}, "notes_on_the_results": {"notes": ["Within 1.5 eV of the Fermi level the density of states, per eV and atom and averaged over about 0.1 eV, is highest (0.60) at +0.05 eV. Within 1.5 eV of the Fermi level it is lowest (0.34) at −1.05 eV."]}, "run_times": {"this_property": ["Our DFT code, r²SCAN single point with density of states (6 atoms, 405 k-points, 2,890-point k-mesh for the density of states): 14 s on 16 vCPUs (AMD EPYC)."]}}